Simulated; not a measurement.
{"series": "Loss of NMe2 from In(NMe2)ₙ(OH)₃₋ₙ as a radical, in the gas", "what_changes": "the number of NMe2 ligands, n", "about": "These values are gathered from the members' own records, and the series may have further members that aren't given here. A pair of members is compared in the methods that have both. The methods disagree on it if two put it in opposite orders, each by more than any stated margin, and it's otherwise too close to tell if one is within that margin. Signs are counted likewise. A percentage is null where the mean size is within the margin. Agreement between methods doesn't show that they're right.", "quantities": [{"quantity": "the reaction's enthalpy at 298 K, in kJ/mol", "methods_and_checks": ["Single points, in Gaussian bases, on PBE0-D3(BJ) structures, with shared vibrational and spin–orbit terms. CCSD(T) is in a triple-zeta basis, with MP2's correction to quadruple zeta. A member may never have been made. The check that follows covers only the members that are marked as within it. On 36 measured main-group bond enthalpies (nearly all to H, halogens or alkyls, and none of them to Ga or In), ωB97M-V is off by a mean of 10 kJ/mol (3.1%), and passes the marks that were set beforehand."], "members": [{"member": "In(NMe2)(OH)2", "ωB97M-V": 222.8, "PBE0-D3(BJ)": 205.5, "r²SCAN-D4": 189.5, "ωB97M(2)": 230.2, "CCSD(T)": 231.4}, {"member": "In(NMe2)2(OH)", "note": "The DFT code warned of In(NMe2)(OH) in CCSD(T) (large singles), so that method's value is less sure.", "ωB97M-V": 227.6, "PBE0-D3(BJ)": 203.0, "r²SCAN-D4": 180.0, "ωB97M(2)": 234.5, "CCSD(T)": 232.4}, {"member": "In(NMe2)3", "note": "The DFT code warned of In(NMe2)2 in CCSD(T) (large singles), so that method's value is less sure.", "ωB97M-V": 232.4, "PBE0-D3(BJ)": 206.3, "r²SCAN-D4": 180.1, "ωB97M(2)": 237.4, "CCSD(T)": 234.0}], "agreement": {"margin": 4.0, "all methods": {"on_each_member's_sign": {"agree": 3, "disagree": 0}, "on_each_pair's_order": {"agree": 0, "disagree": 2, "too_close_to_tell": 1}}, "PBE0-D3(BJ) against ωB97M-V": {"on_each_member's_sign": {"agree": 3, "disagree": 0}, "on_each_pair's_order": {"agree": 0, "disagree": 0, "too_close_to_tell": 3}, "mean_difference": -22.7, "mean_absolute_difference_as_percent_of_the_mean_size": 10.0, "mean_absolute_difference_in_changes_between_members_as_percent_of_their_mean_size": 91.7}, "r²SCAN-D4 against ωB97M-V": {"on_each_member's_sign": {"agree": 3, "disagree": 0}, "on_each_pair's_order": {"agree": 0, "disagree": 2, "too_close_to_tell": 1}, "mean_difference": -44.4, "mean_absolute_difference_as_percent_of_the_mean_size": 19.5, "mean_absolute_difference_in_changes_between_members_as_percent_of_their_mean_size": 197.9}, "ωB97M(2) against ωB97M-V": {"on_each_member's_sign": {"agree": 3, "disagree": 0}, "on_each_pair's_order": {"agree": 2, "disagree": 0, "too_close_to_tell": 1}, "mean_difference": 6.43, "mean_absolute_difference_as_percent_of_the_mean_size": 2.8, "mean_absolute_difference_in_changes_between_members_as_percent_of_their_mean_size": 25.0}, "CCSD(T) against ωB97M-V": {"on_each_member's_sign": {"agree": 3, "disagree": 0}, "on_each_pair's_order": {"agree": 0, "disagree": 0, "too_close_to_tell": 3}, "mean_difference": 5.0, "mean_absolute_difference_as_percent_of_the_mean_size": 2.2, "mean_absolute_difference_in_changes_between_members_as_percent_of_their_mean_size": 72.9}}}, {"quantity": "the length of the bond that breaks, in Å", "methods_and_checks": ["Relaxed in PBE0-D3(BJ), in the DFT code. On 33 measured gas-phase bond lengths, PBE0-D3(BJ) is off by a mean of 0.009 Å (0.5%), and passes the marks that were set beforehand."], "members": [{"member": "In(NMe2)(OH)2", "PBE0-D3(BJ)": 1.988}, {"member": "In(NMe2)2(OH)", "PBE0-D3(BJ)": 2.013}, {"member": "In(NMe2)3", "PBE0-D3(BJ)": 2.021}]}]}